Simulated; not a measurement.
{"formula": "Cs2SnBr6", "space_group": "Fm-3m", "property": "electronic permittivity and Born charges", "method": {"name": "HSE06 perturbation theory, with the ions held, on the structure from r²SCAN+rVV10", "program": "dft", "known_error": "In our tests of HSE06 on 19 crystals without moments, the electronic permittivity was typically 2% from the measured one, and at worst 35% too low."}, "notes": ["The indices and the reflectance, at normal incidence, hold well below the gap and above the vibrations, and the polarisability is by Clausius and Mossotti's relation.", "Tensors have x along a and y in the plane of a and b, and a Born tensor is that of the atom at its site's listed position, with a row for each direction of the field.", "The structure's stability wasn't tested in HSE06.", "The values leave out spin–orbit coupling.", "The remaining notes are on the crystal's structure and ground state.", "The gap of a halide in r²SCAN+rVV10 is typically 25 to 35% too narrow, by our tests."], "values": {"electronic_permittivity": 3.32, "refractive_index": 1.82, "principal_refractive_indices": [1.822, 1.822, 1.822], "birefringence": 0.0, "reflectance_below_the_gap": 0.085, "electronic_polarisability_Å3_per_formula_unit": 32.6, "electronic_permittivity_tensor": [[3.32, 0, 0], [0, 3.32, 0], [0, 0, 3.32]], "born_charges_e": [{"site": "Cs", "mean": 1.34}, {"site": "Sn", "mean": 3.57}, {"site": "Br", "mean": -1.04, "tensor": [[-1.59, 0, 0], [0, -0.77, 0], [0, 0, -0.77]]}]}, "structure": {"cell": {"a": 10.778}, "sites": [["Cs", "8c", 0.25, 0.25, 0.25], ["Sn", "4a", 0, 0, 0], ["Br", "24e", 0.2434, 0, 0]], "relaxed_in": "r²SCAN+rVV10", "starting_structure": "a calculated one from the Materials Project"}, "ground_state": {"method": "r²SCAN+rVV10", "program": "dft", "energy_above_hull_meV_per_atom": 0, "magnetic_order": "none"}, "run_times": {"this_property": ["HSE06 single point (9 atoms, 16 k-points): 8 s on 16 vCPUs (AMD EPYC).", "HSE06 DFPT permittivity and Born charges with their ground state (9 atoms, 16 k-points, 32-point k-mesh for the field's response in a reduced basis, 600-point k-mesh for the sum of the electric susceptibility, 2×2×2 k-mesh for the exact exchange in that response): 13 min on 16 vCPUs (AMD EPYC).", "Together these used 3.5 vCPU-hours."]}}